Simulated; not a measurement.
{"material": "amorphous SiO₂/largely crystalline HfO₂ with an oxide layer of 50% In and 50% U", "family": "dipole layers between amorphous silica and largely crystalline hafnia", "design": {"dopant": "U", "codopant": "In", "share": 50}, "added_cations_1e14_per_cm2": {"In": 3.63, "U": 3.63}, "method": "Learned potentials made this structure. NEP89 quenched the two films, and PET-MAD relaxed them, and then, with every mass set to 25 u, melted the middle of the stack at 5000 K, held it at 3200 K for 4.5 ps, cooled it to 1400 K in 9 ps and then to 100 K, and relaxed it. r²SCAN at 500 eV (PAW, Γ point, dipole correction) then relaxed it for up to 12 steps, towards 0.12 eV/Å. Atoms tagged 0 stayed where the potentials put them, and those tagged 2 moved as one body. The undoped stacks' and crystalline oxides' values were calculated beforehand in the DFT code, with the same PAW files. A threshold shift is the vacuum step of a blank, which is the same stack with a layer of HfO₂, less this stack's.", "check_against_measurements": "This method missed its check: for six elements, differences between mean shifts were 0.32 V off, where 0.25 was allowed and predicting no change gives 0.44. That supports a large change's direction, and not its size. The other quantities are unchecked. No measured shift was compared for In. No measured shift was compared for U.", "limits": "There is no silicon channel, gate metal or fixed charge, and the layer was put at the interface by hand. The potentials have no explicit long-range electrostatics. PET-MAD's energies favour large dipoles more than r²SCAN's do, so it probably exaggerates differences between layers. The slab's free faces can set its gap. The melt's height is fixed by an assumed volume for each oxide, which the added thickness mostly repeats.", "note": "This is one small glass. Its step scatters from glass to glass by 0.6 to 1.2 V, depending on the layer, so only the mean of many is a prediction. A state's shares are as the DFT code divides it among the atoms, and another division would give other shares.", "zero_of_the_shifts": "The blank only adds HfO₂ to HfO₂, which should shift nothing, yet its vacuum step lies 0.26 ± 0.05 V from that of the stack with no layer, for an unknown cause. So the zero of these shifts is unsure by about that much, and those from the blank were mostly more negative than the measured ones. This layer's mean shift is negative from the blank and positive from the stack with no layer, so the calculation doesn't show which way it moves a threshold.", "threshold_shift_of_all_cells_V": {"mean": -0.14, "standard_error": 0.062, "cells": 125, "mean_from_the_stack_with_no_layer": 0.115}, "r2SCAN": {"vacuum_step_hafnia_less_silica_eV": -0.785, "slab_gap_eV": 1.516, "highest_filled_state_shares": {"O": 0.96, "Si": 0.0, "Hf": 0.04, "U": 0.0, "In": 0.0}, "lowest_empty_state_shares": {"O": 0.11, "Si": 0.0, "Hf": 0.0, "U": 0.88, "In": 0.0}, "threshold_shift_V": -0.715, "largest_force_left_eV_per_angstrom": 0.117, "dopants": {"In": {"effective_coordination_number": 5.2, "oxygen_bond_angstrom": 2.153, "share_of_its_oxygens_on_Si": 0.29, "share_of_its_oxygens_on_Hf": 0.53}, "U": {"effective_coordination_number": 4.63, "oxygen_bond_angstrom": 2.023, "share_of_its_oxygens_on_Si": 0.25, "share_of_its_oxygens_on_Hf": 0.5}}, "Si_O_Si_bridges": 43, "oxygens_on_one_Si": 10, "O_O_bonds": 0}, "structure_from_the_learned_potentials": {"cell_angstrom": [10.5, 10.5, 30.0], "elements": "O Si O O O O Si O O O Si O O O Si O O Si O Si O Si O O O Si O Si Si O Si Si O O O O Si O O O O O Si O O O O O Si Si Si Si O O O O O O O O Si O O Si Si Si O O Si O Si O O Hf O Hf Hf Hf Hf O Hf O Hf Hf O O Hf O Hf O Hf O Hf O O Hf O O O Hf O Hf O O O O O O O O O O Hf O O O O O O O O O O O Hf Hf Hf O Hf O O Hf O O O O Hf O Hf O Hf O O O O O U O O O In U O O In O O O U O U O In O In O O O O O", "tags": "01010000100110100100010101110100001000111101111011010101101111101001001111221122122112121211222211111221222112212122211112221221111212111222212111111111111111111111111111", "positions_angstrom": [[2.121, 7.28, 5.408], [6.372, 8.85, 10.123], [10.264, 1.556, 8.143], [7.607, 8.951, 17.374], [2.691, 8.242, 7.898], [8.355, 8.876, 6.963], [4.831, 10.38, 6.292], [0.05, 10.174, 6.182], [7.133, 6.532, 13.231], [6.27, 8.581, 8.53], [0.687, 0.964, 6.919], [2.226, 9.178, 10.569], [1.585, 2.627, 10.032], [10.127, 7.461, 5.779], [1.086, 8.252, 11.236], [0.096, 8.623, 8.195], [5.405, 4.219, 6.558], [4.62, 5.291, 10.214], [1.073, 3.748, 7.748], [0.381, 2.865, 8.902], [3.674, 9.359, 5.713], [8.774, 3.565, 11.15], [3.021, 3.514, 5.885], [7.204, 7.616, 10.8], [0.8, 4.905, 5.424], [4.17, 1.216, 12.97], [3.663, 1.323, 14.502], [6.043, 3.292, 16.246], [0.868, 6.426, 5.992], [9.505, 3.338, 12.566], [1.425, 3.586, 6.173], [3.498, 0.993, 8.514], [4.831, 1.484, 5.818], [4.603, 10.494, 7.884], [6.953, 10.31, 10.557], [6.742, 6.724, 6.801], [9.913, 8.779, 6.733], [4.023, 2.496, 8.116], [3.629, 0.72, 10.08], [9.702, 8.727, 13.973], [8.432, 0.318, 12.634], [8.246, 5.124, 11.157], [6.857, 8.356, 7.045], [3.95, 3.833, 10.324], [1.679, 7.306, 12.43], [9.677, 3.485, 9.792], [3.459, 6.345, 10.642], [1.055, 6.288, 7.61], [2.711, 6.057, 12.092], [7.139, 6.208, 11.622], [1.317, 7.613, 8.5], [9.863, 10.066, 13.016], [0.813, 2.128, 5.77], [10.424, 9.276, 11.667], [2.126, 0.716, 7.662], [3.621, 10.254, 12.48], [3.188, 2.327, 12.256], [6.137, 9.443, 6.049], [5.78, 1.224, 12.575], [0.906, 7.193, 10.017], [3.622, 9.833, 10.928], [0.839, 5.542, 17.21], [7.938, 1.688, 15.417], [5.452, 5.758, 7.171], [7.2, 0.927, 11.733], [3.242, 7.932, 6.38], [4.287, 6.706, 6.564], [4.842, 8.834, 10.649], [4.372, 2.923, 6.573], [5.309, 5.519, 8.778], [2.621, 3.317, 11.099], [3.75, 6.057, 13.291], [5.579, 2.724, 19.452], [7.369, 3.998, 19.253], [2.585, 3.243, 22.571], [4.336, 4.658, 23.057], [2.718, 4.962, 16.866], [10.001, 2.757, 20.496], [4.335, 9.905, 23.07], [6.09, 5.77, 22.776], [5.647, 6.703, 20.729], [9.584, 3.24, 22.575], [0.835, 4.655, 23.057], [2.624, 5.61, 20.109], [1.728, 9.189, 18.643], [2.585, 0.518, 22.774], [9.386, 6.402, 20.444], [4.334, 8.531, 24.542], [1.169, 0.593, 18.102], [7.831, 3.282, 24.529], [3.806, 9.212, 19.318], [4.655, 10.29, 20.818], [9.586, 1.989, 24.159], [2.585, 8.492, 22.587], [4.332, 3.286, 24.528], [0.836, 9.903, 23.07], [6.892, 0.363, 18.782], [3.745, 7.451, 20.463], [0.616, 1.287, 19.883], [0.675, 7.51, 18.084], [7.741, 10.17, 21.026], [7.837, 4.655, 23.06], [0.835, 6.09, 24.588], [5.754, 8.26, 19.228], [4.336, 0.846, 24.587], [6.082, 3.245, 22.573], [6.083, 8.493, 22.587], [9.346, 3.25, 18.706], [3.306, 0.674, 18.684], [0.836, 0.845, 24.588], [0.838, 3.284, 24.527], [2.914, 6.537, 18.254], [2.586, 7.236, 24.166], [5.606, 1.783, 16.726], [7.841, 6.089, 24.59], [9.585, 0.512, 22.779], [6.088, 0.518, 22.776], [7.632, 7.384, 20.751], [1.765, 0.137, 15.978], [6.615, 6.718, 15.94], [0.902, 6.751, 19.977], [9.587, 5.768, 22.772], [9.584, 8.489, 22.585], [4.335, 6.091, 24.586], [6.342, 1.132, 20.581], [7.834, 9.903, 23.072], [6.086, 1.993, 24.157], [10.286, 2.913, 15.589], [4.07, 2.407, 18.143], [8.016, 4.861, 20.985], [0.397, 0.671, 13.631], [2.586, 1.994, 24.156], [9.577, 8.222, 19.25], [2.584, 5.77, 22.772], [0.68, 4.441, 20.884], [6.344, 3.834, 14.71], [7.729, 8.967, 19.452], [7.836, 0.844, 24.592], [9.587, 7.236, 24.166], [0.836, 8.531, 24.542], [6.087, 7.238, 24.168], [4.378, 5.07, 21.028], [7.831, 8.53, 24.543], [6.008, 5.636, 19.036], [9.717, 0.334, 17.391], [7.301, 3.797, 17.156], [8.383, 7.535, 15.113], [4.734, 8.962, 14.592], [2.063, 2.352, 17.166], [2.986, 4.07, 18.777], [5.423, 5.78, 14.374], [1.6, 1.987, 15.042], [4.633, 4.007, 16.74], [4.201, 8.882, 17.28], [9.573, 4.503, 17.034], [8.972, 5.413, 15.174], [2.254, 3.847, 15.044], [7.62, 2.371, 11.082], [3.182, 8.689, 15.41], [1.958, 4.614, 11.85], [7.73, 0.248, 16.654], [5.754, 5.42, 11.352], [8.584, 3.482, 14.344], [3.931, 6.424, 15.889], [5.275, 6.955, 17.527], [7.516, 9.363, 14.99], [8.821, 5.676, 18.707], [1.646, 8.004, 16.115], [7.945, 2.351, 20.548], [9.668, 7.64, 16.586]]}, "structure_after_r2SCAN": {"cell_angstrom": [10.5, 10.5, 30.0], "elements": "O Si O O O O Si O O O Si O O O Si O O Si O Si O Si O O O Si O Si Si O Si Si O O O O Si O O O O O Si O O O O O Si Si Si Si O O O O O O O O Si O O Si Si Si O O Si O Si O O Hf O Hf Hf Hf Hf O Hf O Hf Hf O O Hf O Hf O Hf O Hf O O Hf O O O Hf O Hf O O O O O O O O O O Hf O O O O O O O O O O O Hf Hf Hf O Hf O O Hf O O O O Hf O Hf O Hf O O O O O U O O O In U O O In O O O U O U O In O In O O O O O", "tags": "01010000100110100100010101110100001000111101111011010101101111101001001111221122122112121211222211111221222112212122211112221221111212111222212111111111111111111111111111", "positions_angstrom": [[2.121, 7.28, 5.408], [6.327, 8.836, 10.118], [10.264, 1.556, 8.143], [7.871, 8.63, 17.195], [2.691, 8.242, 7.898], [8.355, 8.876, 6.963], [4.831, 10.38, 6.292], [0.05, 10.174, 6.182], [7.147, 6.409, 13.204], [6.27, 8.581, 8.53], [0.687, 0.964, 6.919], [2.161, 9.232, 10.629], [1.54, 2.647, 10.073], [10.127, 7.461, 5.779], [1.044, 8.243, 11.233], [0.096, 8.623, 8.195], [5.405, 4.219, 6.558], [4.599, 5.278, 10.201], [1.073, 3.748, 7.748], [0.381, 2.865, 8.902], [3.674, 9.359, 5.713], [8.757, 3.563, 11.061], [3.021, 3.514, 5.885], [7.122, 7.589, 10.809], [0.8, 4.905, 5.424], [4.225, 1.233, 12.94], [3.826, 1.389, 14.484], [6.114, 2.988, 16.103], [0.868, 6.426, 5.992], [9.539, 3.339, 12.442], [1.425, 3.586, 6.173], [3.498, 0.993, 8.514], [4.831, 1.484, 5.818], [4.603, 10.494, 7.884], [6.94, 10.286, 10.517], [6.742, 6.724, 6.801], [9.913, 8.779, 6.733], [4.023, 2.496, 8.116], [3.605, 0.731, 10.08], [9.614, 8.67, 13.988], [8.4, 0.292, 12.598], [8.196, 5.106, 11.051], [6.857, 8.356, 7.045], [3.904, 3.835, 10.295], [1.657, 7.319, 12.436], [9.648, 3.521, 9.705], [3.463, 6.355, 10.644], [1.055, 6.288, 7.61], [2.711, 6.095, 12.092], [7.108, 6.165, 11.592], [1.317, 7.613, 8.5], [9.784, 9.974, 12.989], [0.813, 2.128, 5.77], [10.3, 9.166, 11.639], [2.126, 0.716, 7.662], [3.644, 10.272, 12.49], [3.179, 2.315, 12.248], [6.137, 9.443, 6.049], [5.803, 1.247, 12.493], [0.93, 7.184, 10.014], [3.588, 9.851, 10.938], [0.916, 5.199, 17.136], [8.041, 1.481, 15.276], [5.452, 5.758, 7.171], [7.205, 0.913, 11.667], [3.242, 7.932, 6.38], [4.287, 6.706, 6.564], [4.789, 8.843, 10.619], [4.372, 2.923, 6.573], [5.309, 5.519, 8.778], [2.602, 3.326, 11.114], [3.745, 6.234, 13.31], [5.69, 2.334, 19.34], [7.466, 3.636, 19.127], [2.684, 2.808, 22.42], [4.434, 4.222, 22.906], [2.757, 4.547, 16.787], [10.102, 2.388, 20.331], [4.434, 9.469, 22.919], [6.188, 5.334, 22.626], [5.736, 6.35, 20.623], [9.682, 2.804, 22.424], [0.934, 4.219, 22.906], [2.706, 5.209, 20.036], [1.816, 8.848, 18.494], [2.683, 0.082, 22.623], [9.481, 6.042, 20.347], [4.432, 8.095, 24.391], [1.273, 0.256, 17.921], [7.93, 2.846, 24.379], [3.901, 8.859, 19.147], [4.749, 9.937, 20.638], [9.684, 1.553, 24.008], [2.683, 8.056, 22.436], [4.43, 2.85, 24.377], [0.935, 9.467, 22.919], [7.014, 0.013, 18.608], [3.856, 7.099, 20.309], [0.718, 0.929, 19.694], [0.793, 7.151, 17.997], [7.825, 9.775, 20.86], [7.936, 4.22, 22.909], [0.933, 5.654, 24.437], [5.85, 7.911, 19.042], [4.434, 0.411, 24.436], [6.181, 2.809, 22.422], [6.181, 8.057, 22.436], [9.43, 2.898, 18.553], [3.405, 0.314, 18.469], [0.934, 0.41, 24.438], [0.936, 2.848, 24.377], [3.019, 6.127, 18.163], [2.684, 6.801, 24.015], [5.763, 1.453, 16.592], [7.939, 5.653, 24.44], [9.684, 0.076, 22.628], [6.186, 0.082, 22.626], [7.72, 7.015, 20.591], [1.924, -0.127, 15.741], [6.617, 6.528, 15.852], [1.0, 6.388, 19.876], [9.685, 5.332, 22.622], [9.682, 8.053, 22.434], [4.434, 5.655, 24.435], [6.455, 0.762, 20.499], [7.932, 9.467, 22.921], [6.184, 1.558, 24.006], [10.375, 2.73, 15.431], [4.194, 2.064, 18.063], [8.129, 4.472, 20.844], [0.37, 0.552, 13.542], [2.685, 1.558, 24.005], [9.69, 7.855, 19.123], [2.682, 5.334, 22.621], [0.794, 4.048, 20.737], [6.36, 3.595, 14.583], [7.829, 8.573, 19.278], [7.934, 0.408, 24.441], [9.685, 6.8, 24.015], [0.934, 8.095, 24.391], [6.186, 6.803, 24.017], [4.483, 4.704, 20.893], [7.929, 8.094, 24.393], [6.114, 5.264, 18.939], [9.838, 0.122, 17.159], [7.362, 3.507, 17.018], [8.377, 7.38, 15.163], [4.777, 8.649, 14.419], [2.102, 2.084, 17.018], [3.067, 3.661, 18.714], [5.462, 5.54, 14.249], [1.678, 1.754, 14.921], [4.704, 3.63, 16.672], [4.221, 8.466, 17.082], [9.624, 4.229, 16.918], [8.932, 5.222, 15.127], [2.311, 3.63, 14.926], [7.635, 2.344, 11.001], [3.258, 8.228, 15.203], [1.999, 4.633, 11.903], [7.786, 0.058, 16.56], [5.71, 5.359, 11.376], [8.656, 3.292, 14.239], [4.0, 5.983, 15.794], [5.264, 6.513, 17.465], [7.407, 9.264, 14.963], [8.896, 5.346, 18.594], [1.758, 7.587, 15.98], [8.052, 1.965, 20.395], [9.826, 7.317, 16.447]]}, "run_times": ["melt and quench of 2 cells with the learned potential PET-MAD, 64 runs (170 atoms): 2,720 to 5,560 s each on 4 vCPUs (AMD EPYC, Intel Xeon).", "r²SCAN relaxation, 128 runs (170 atoms): 458 to 3,159 s each on 16 vCPUs (AMD EPYC, Intel Xeon).", "HSE06 single point, 4 runs (170 atoms): 828 to 1,350 s each on 16 vCPUs (AMD EPYC, Intel Xeon)."]}